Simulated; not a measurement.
{"what": "the N 1s XPS line, atom by atom", "series": ["the N 1s line in this stack, by the atom's bonds and depth, with typical atoms of the commonest and the most unlike bondings"], "stack": "monoclinic HfO₂(001) between TiN(111) electrodes", "model": "The clean cell has 356 atoms and an area of 159 Å², with sides of 15.3 and 10.4 Å. It repeats the electrode and the oxide with no vacuum, so it's a shorted capacitor with two interfaces, whose outer planes of metal are 18.3 Å apart. The electrode is 7 atomic planes of rock-salt TiN(111), ending in Ti. It's strained by +2.5% and 0.0% in the plane, to fit the oxide, which has r²SCAN's lattice. The oxide has its exact formula, with no further oxygen for the electrode. From interface 1 to 2, its planes of 12 cations have 12, 24, 24, 24, 24, 24 and 12 O atoms before, between and after them. The learned potential PET-MAD annealed its faces from 2200 K, with springs that kept the electrode whole and the layers from mixing. r²SCAN took the lowest of 3 such stacks, tried 28 local disturbances on it (none of the last round lowered it by over 0.06 eV), and relaxed its atoms and period. It is one model, and a real interface has many structures.", "method": "XPS binding energies by ΔSCF in VASP 6.6.1, with plane waves to 420 eV and PAW potentials, in the meta-GGA r²SCAN, the meta-GGA LAK and the GGA PBEsol, each self-consistent. A binding energy is the total energy with one core electron taken from one atom, less the ground state's, with the atoms held. The valence electrons relax about the hole. The hole is spherical and has no spin, and the other core electrons are frozen, so there are no multiplets, spin–orbit splittings, satellites or widths. The structures were relaxed beforehand in our DFT code's r²SCAN. The runs have the one k-point (¼, ¼, 0), 0.2 eV of Gaussian smearing and no spin. The electron goes to the Fermi level, so the cell stays neutral. The hole's periodic images are removed by this study's own model of a Gaussian charge between grounded plates, with the oxide's calculated optical permittivity. The metal's electrons screen the hole, partly on its own atom, whose gain is counted in the bands within about 1 eV of the Fermi level. Holes are made only in the metal and within about 5.5 Å of it, since in so small a cell a further one and its images can pull the oxide's conduction band down to the Fermi level. The PAW files are Hf_sv_GW, N, O and Ti_sv. Where mixing didn't settle, a run went on by direct minimisation, and any error from FEXCP is that first try's.", "known_errors": "Against measurements, this study's HSE06 values (r²SCAN's at metals) were off on average by 0.32 eV (28.4%) in 55 shifts of atoms at interfaces or defects (with the right sign in 50 of the 51 of 0.3 eV or more), 0.33 eV (12.1%) in 16 shifts between layers (with the right sign in 16 of the 16 of 0.3 eV or more) and 0.42 eV (42% of a typical shift of 1 eV) in 38 lines counted from another element's or from a metal's Fermi level. Our marks are 25% with nine right signs in ten for each of the first two groups, and 0.5 eV for the third. By those, the first misses. Without GeO₂'s values, whose miss led us to change Ge's PAW file, the first group was 0.29 eV (26.6%) off, and the first misses. 49 more measured values have no calculated one. A measured peak's assignment to a bonding is itself often inferred, and some were measured on another shell, as Ga's and Ge's 3d. As a test of the frozen core, HSE06's shifts between gas molecules were set against all-electron ΔSCF in PySCF: N 1s was, on average over 5 shifts, 0.07 eV (2%) off. The oxide's binding energies include this model's interface dipole, and are probably too high: against 18 measurements, such stacks' barriers for electrons in our DFT code's HSE06 were 0.8 eV off on average (25%) with oxidised interfaces and 1.3 eV (42%) with stoichiometric ones, mostly too low. In r²SCAN, in two stacks on Ru, a 4 × 4 mesh of k-points lowered the metal's line by 0.12 to 0.13 eV, which can be most of a metal atom's shift, and six of the oxide's by up to 0.06 eV (6% of a shift of 1 eV). In four stacks, twice the area moved eight of the oxide's lines by −0.07 to +0.12 eV. It raised most those whose hole draws part of an electron into the oxide, as happens where the barrier is low. ", "conventions": "A shift is positive where the binding energy is higher, and counts from a layer's mean line in the clean stack: N 1s from that of the electrode. A mean line is that of the layer's regular inner atoms, with their mean initial state and the mean screening of up to three of them. In the oxide they are those 3 to 5.5 Å from the metal, which screens them more than it would a thick film, and so unevenly that this zero is uncertain by a few tenths of an eV. A shift's initial-state part is that of the core's Kohn–Sham level in the ground state, and its final-state part is the rest, which comes from how the hole is screened. Each binding energy is calculated as a difference from the same line in a gas, and put on an absolute scale by the measured N 1s at 405.56 eV in NH₃ (as given in Huang, J. Chem. Theory Comput., 20, 7990, 2024). A shift uses no measured value. Bader charges are our DFT code's, in r²SCAN, without the hole. Atoms keep their numbers in the clean stack. A depth counts from the plane that divides two layers, which an interface's own atoms can lie on either side of.", "mean_lines": [{"line": "N 1s", "layer": "electrode", "inner_atoms": 20, "of_which_a_hole_counts_in_the_mean": 1, "shift_eV": "the zero", "N 1s binding energy from the Fermi level, eV": {"r²SCAN": 397.08, "LAK": 397.0, "PBEsol": 397.33}, "standard_deviation_of_their_initial_state_shifts_in_PBEsol_eV": 0.04}], "atoms_with_a_hole": [{"atom": "N61", "place": "3.6 Å into the electrode from the electrode's outer plane at interface 1", "bonds_angstrom": {"Ti82": 2.1, "Ti41": 2.127, "Ti83": 2.146, "Ti99": 2.147, "Ti44": 2.17, "Ti60": 2.176}, "bader_charge": -1.82, "N 1s shift, eV": {"r²SCAN": 0.0, "LAK": 0.0, "PBEsol": 0.0}, "parts_of_PBEsol's_shift_eV": {"initial_state": 0.0, "final_state": 0.0}, "N 1s binding energy from the Fermi level, eV": {"r²SCAN": 397.08, "LAK": 397.0, "PBEsol": 397.33}}, {"atom": "N111", "place": "1.1 Å into the electrode from the electrode's outer plane at interface 1", "bonds_angstrom": {"Ti128": 2.047, "Ti131": 2.072, "Ti132": 2.104, "Ti93": 2.106, "Ti90": 2.113, "Ti89": 2.133}, "bader_charge": -1.88, "N 1s shift, eV": {"r²SCAN": 0.48, "LAK": 0.48, "PBEsol": 0.46}, "parts_of_PBEsol's_shift_eV": {"initial_state": 0.33, "final_state": 0.13}, "N 1s binding energy from the Fermi level, eV": {"r²SCAN": 397.56, "LAK": 397.48, "PBEsol": 397.79}}], "agreement_of_the_functionals_on_those_shifts": {"margin": 0.1, "all methods": {"on_each_atom's_sign": {"agree": 1, "disagree": 0, "too_close_to_tell": 1}, "on_each_pair's_order": {"agree": 1, "disagree": 0}}, "LAK against r²SCAN": {"on_each_atom's_sign": {"agree": 1, "disagree": 0, "too_close_to_tell": 1}, "on_each_pair's_order": {"agree": 1, "disagree": 0}, "mean_difference": 0.0, "mean_absolute_difference_as_percent_of_the_mean_size": 0.0, "mean_absolute_difference_in_changes_between_atoms_as_percent_of_their_mean_size": 0.0}, "PBEsol against r²SCAN": {"on_each_atom's_sign": {"agree": 1, "disagree": 0, "too_close_to_tell": 1}, "on_each_pair's_order": {"agree": 1, "disagree": 0}, "mean_difference": -0.01, "mean_absolute_difference_as_percent_of_the_mean_size": 4.2, "mean_absolute_difference_in_changes_between_atoms_as_percent_of_their_mean_size": 4.2}}, "PBEsol's initial-state shifts of all the N atoms, with no hole": [{"layer": "electrode", "bonded_to": "six Ti", "atoms": 60, "mean_eV": 0.21, "range_eV": [-0.07, 0.46]}], "median minutes for one hole on 32 CPUs, with each functional starting from the last one's orbitals": {"PBEsol": 31.5, "r²SCAN": 24.1, "LAK": 26.2}, "run_times": ["single points of the ground state in VASP, in PBEsol, then r²SCAN, then LAK (356 atoms): 4,106 s on 32 vCPUs (AMD EPYC).", "single points with a core hole in VASP, in PBEsol, then r²SCAN, then LAK, 2 runs (356 atoms): 4,172 to 5,651 s each on 32 vCPUs (AMD EPYC)."]}